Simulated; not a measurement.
{"formula": "C6H6BClO2", "space_group": "P2_1/c", "property": "spin–orbit splittings at the band edges", "method": {"name": "r²SCAN with spin–orbit coupling", "program": "dft", "known_error": "In our tests on 11 semiconductors with no atom heavier than tellurium, r²SCAN's split-off energies were typically 5% under the measured ones (in Carrier and Wei, arXiv:cond-mat/0403409), while its gaps are usually too narrow, and its spin splittings have had only one test against measurement (Sakano et al., arXiv:1205.3005)."}, "notes": ["The bands, and so the gap, were made self-consistent with spin–orbit coupling, with no atom moved.", "The crystal has an inversion, which with time reversal keeps every level twofold, so no band's spins are split.", "Coordinates of k are in the reciprocal axes of the conventional cell.", "The remaining notes are on the crystal's structure and ground state.", "In a crystal of molecules, the gap in r²SCAN+rVV10 was typically 35 to 45% narrower than by G₀W₀ in our tests."], "caution": "The crystal's structure or ground state is in some doubt; see the notes after the results.", "structure": {"cell": {"a": 13.762, "b": 5.995, "c": 8.552, "beta": 99.07}, "sites": [["C", "4e", 0.1491, 0.1569, 0.2277], ["C", "4e", 0.1544, 0.5531, 0.6606], ["C", "4e", 0.2195, 0.2296, 0.3517], ["C", "4e", 0.2334, 0.6895, 0.7179], ["C", "4e", 0.2969, 0.0887, 0.4091], ["C", "4e", 0.3061, 0.6225, 0.8429], ["H", "4e", 0.0978, 0.6078, 0.5656], ["H", "4e", 0.2134, 0.1063, 0.9019], ["H", "4e", 0.238, 0.6472, 0.1649], ["H", "4e", 0.3514, 0.1469, 0.5063], ["H", "4e", 0.4306, 0.6597, 0.1257], ["H", "4e", 0.4653, 0.0539, 0.8575], ["B", "4e", 0.3932, 0.7182, 0.4033], ["O", "4e", 0.415, 0.5505, 0.3054], ["O", "4e", 0.4511, 0.7364, 0.5482], ["Cl", "4e", 0.0528, 0.1662, 0.6547]], "relaxed_in": "r²SCAN+rVV10", "starting_structure": "a measured one from the Crystallography Open Database"}, "values": {"r²SCAN_gap_without_the_coupling_eV": 3.98, "r²SCAN_gap_with_the_coupling_eV": 3.98, "valence_top_at": "zone-boundary point k = (0.5, 0, 0)", "conduction_bottom_at": "zone-boundary point k = (0.5, 0, 0)", "valence_spin_splitting_meV": 0, "valence_spin_splitting_coefficient_α_eV_Å": 0, "conduction_spin_splitting_meV": 0, "conduction_spin_splitting_coefficient_α_eV_Å": 0}, "ground_state": {"method": "r²SCAN+rVV10", "program": "dft", "energy_above_hull_meV_per_atom": 185, "magnetic_order": "none"}, "notes_on_the_results": {"notes": ["Without the coupling, neither edge is a threefold level that lies clear of the other bands, so no split-off energy is given.", "The remaining notes are on the crystal's structure and ground state.", "Its volume ends 8% smaller and its cell's a ends 6% shorter than in the measured structure from which it began. The calculation leaves out thermal and zero-point expansion."]}, "run_times": {"this_property": ["r²SCAN single point, 2 runs (64 atoms): 10 s (18 k-points) and 18 s (60 k-points) on 16 vCPUs (Intel Xeon).", "r²SCAN single point with band energies, 2 runs (64 atoms, 18 k-points): 10 s (bands at 5 k-points) and 34 s (bands at 43 k-points) on 16 vCPUs (Intel Xeon).", "r²SCAN+SOC single point with band energies (64 atoms, 18 k-points, with a search for the band edges over many further k-points): 62 s on 16 vCPUs (Intel Xeon).", "Together these used 36 vCPU-minutes."]}}